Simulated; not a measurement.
{"formula": "Mg3Al2Si3O12", "space_group": "Ia-3d", "property": "the electronic and static permittivities, Born charges and optical vibrations at Γ", "method": {"name": "the dielectric response, starting from the crystal as relaxed in HSE06+D3", "program": "our DFT code", "run_in": "HSE06+D3", "as_run": ["Our DFT code calculated the response to a field and the vibrations at Γ by perturbation theory in HSE06+D3, for the relaxed crystal. The force constants come from a coarser k-mesh than usual, and are corrected by the change that r²SCAN shows between the two."], "by_quantity": ["birefringence: HSE06+D3, of the electrons alone, at long wavelengths; in size", "refractive index: HSE06+D3, of the electrons alone, at long wavelengths"], "in_general": "Perturbation theory gives the electronic permittivity and, except in most magnets, the Born charges. Where it can't take the ground state's functional, another stands in. Harmonic vibrations give the ions' part. Against measurements, r²SCAN's electronic permittivity was typically 5% off (HSE06's 2%), at worst 31% high or 66% low, and the top frequency 3%. Across 120 crystals, r²SCAN's static permittivity was typically 4% off below 20, and 21% above. Our DFT code gives the electrons' response and force constants. A repeat uses VASP. Our own scripts take slopes where runs give only forces or Berry phases, impose symmetry and sum rules, find the modes, and apply Gonze and Lee's formulas."}, "notes": ["Our DFT code calculated the response to a field and the vibrations at Γ by perturbation theory in HSE06+D3, for the relaxed crystal. The force constants come from a coarser k-mesh than usual, and are corrected by the change that r²SCAN shows between the two."], "structure": {"cell": {"a": 11.353}, "sites": [["Mg", "24c", 0.125, 0, 0.25], ["Al", "16a", 0, 0, 0], ["Si", "24d", 0.375, 0, 0.25], ["O", "96h", 0.0328, 0.5515, 0.3468]], "relaxed_in": "HSE06+D3", "starting_structure": "a measured one from the Crystallography Open Database"}, "values": {"electronic_permittivity": 2.88, "static_permittivity": 11.9, "refractive_index": 1.697, "birefringence": 0, "lowest_optical_vibration_at_Γ_in_cm⁻¹": 136, "highest_vibration_at_Γ_without_the_longitudinal_shift_in_cm⁻¹": 1095, "highest_vibration_at_Γ_with_the_longitudinal_shift_in_cm⁻¹": 1095}, "notes_on_the_results": {"notes": ["Electronic permittivity ε∞, with the ions held: 2.88. Well below the gap and above the vibrations, the mean gives a refractive index of 1.697.", "Born charges in e, as means over directions: Mg +2.26 (principal values +1.99, +2.40 and +2.41), Al +3.10 (principal values +2.74, +3.28 and +3.28), Si +3.10, O −1.86 (principal values −2.38, −1.62 and −1.57).", "Static permittivity, with the ions free and the cell held: 11.9. Of the 9.06 that the ions add to the mean, 2.00 comes from the vibration at 199 cm⁻¹ (kinetic energy 80% Mg and 12% O), 1.59 from that at 139 cm⁻¹ (44% O, 26% Mg, 16% Si and 14% Al) and 1.33 from that at 344 cm⁻¹ (45% O, 39% Mg and 12% Si). The polar vibrations' mean frequency, weighted by what each adds and taken over inverse squares, is 208 cm⁻¹.", "Optical vibrations at Γ, without the longitudinal shift, run from 136 to 1095 cm⁻¹, and number 237. The lowest one's kinetic energy is 78% Mg and 19% O, and the highest one's 62% O and 37% Si. With the field that a long polar wave brings, the polar vibrations reach 1084 cm⁻¹ at most, so the highest frequency is still the 1095 of one that isn't polar."]}, "run_times": {"this_calculation": ["Our DFT code, HSE06+D3 DFPT Γ-point phonons with their ground state (80 atoms, 2×2×2 k-mesh): 8.5 min on 32 vCPUs (Intel Xeon).", "Our DFT code, r²SCAN DFPT Γ-point phonons with their ground state, 2 runs (80 atoms): 38 s (2×2×2 k-mesh) and 3.0 min (3×3×3 k-mesh) on 16 vCPUs.", "Our DFT code, HSE06 single point (80 atoms, 2×2×2 k-mesh): 31 s on 16 vCPUs (AMD EPYC).", "Our DFT code, HSE06 DFPT permittivity and Born charges with their ground state (80 atoms, 2×2×2 k-mesh): 7.8 min on 32 vCPUs (AMD EPYC).", "Together these used 9.8 vCPU-hours."]}}